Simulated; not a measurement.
{"material": "amorphous Al₄₆La₂₄B₁₆Si₁₄ oxide", "nominal_atomic_percent": {"Al": 17.9, "B": 6.23, "La": 9.34, "O": 61.09, "Si": 5.45}, "how_its_cells_were_made": "The learned potential PET-MAD-S 1.6 cooled 6 melts of about 101 atoms (starting temperature 3800 to 4200 K) at 110 to 120 K/ps, with its pressure corrected to DFT's, to 45% of their starting temperature, and then to 300 K in a few ps. VASP, in r²SCAN+rVV10 without spin, then relaxed each glass's atoms and volume at 0 K. Springs kept the hot anions from pairing. So fast a quench leaves more disorder than a real glass has, and the composition may really crystallise or unmix.", "cell": "Number 1 of 6. One cell's values scatter about the glass's.", "atoms_in_the_cell": {"Al": 18, "B": 6, "La": 10, "O": 61, "Si": 5}, "structure": {"method": "A learned potential's quench, last relaxed in r²SCAN+rVV10 by our DFT code.", "cubic_cell_side_angstrom": 10.802, "positions_angstrom": {"Al": [[3.35, 0.34, 5.48], [5.13, 9.88, 8.09], [7.25, 2.08, 4.35], [0.91, 0.26, 0.78], [0.43, 10.65, 6.65], [8.43, 0.17, 6.95], [1.68, 3.47, 8.65], [2.64, 0.82, 7.93], [4.45, 6.63, 7.25], [2.44, 8.22, 5.5], [5.07, 3.79, 1.65], [6.92, 6.04, 1.52], [7.83, 3.54, 0.08], [5.02, 8.9, 3.82], [9.73, 1.75, 9.14], [8.76, 0.34, 1.01], [1.99, 9.25, 9.33], [6.67, 8.44, 6.35]], "B": [[0.97, 0.38, 3.61], [5.12, 2.45, 5.81], [9.2, 7.05, 3.11], [9.45, 8.41, 1.15], [1.29, 6.05, 3.93], [5.6, 0.64, 2.73]], "La": [[10.28, 7.04, 6.6], [0.91, 3.98, 0.93], [10.43, 3.18, 5.7], [4.93, 9.13, 0.55], [5.15, 3.02, 9.12], [3.14, 4.49, 5.45], [1.91, 7.72, 1.76], [7.42, 7.02, 9.29], [7.24, 5.49, 4.99], [9.03, 9.92, 4.08]], "O": [[5.15, 5.56, 6.07], [4.09, 8.25, 2.51], [1.29, 10.61, 8.45], [6.24, 1.78, 2.95], [10.17, 0.75, 0.02], [6.51, 7.52, 0.72], [1.19, 9.06, 6.26], [2.92, 2.21, 8.96], [10.04, 1.31, 7.33], [2.03, 1.6, 1.12], [3.35, 7.08, 10.8], [6.5, 9.31, 9.41], [9.19, 3.42, 1.22], [6.19, 2.99, 0.5], [9.61, 8.13, 10.63], [1.55, 3.83, 6.96], [0.81, 5.35, 4.97], [6.04, 10.21, 3.12], [9.14, 4.91, 6.14], [8.9, 1.16, 2.54], [2.24, 4.89, 9.52], [7.18, 0.37, 0.32], [2.3, 0.92, 3.66], [5.89, 5.04, 2.53], [1.64, 7.4, 4.12], [5.73, 0.77, 8.93], [3.63, 9.44, 4.87], [0.16, 0.37, 4.69], [9.68, 6.34, 8.84], [8.42, 3.32, 3.85], [6.29, 8.07, 4.69], [8.24, 6.22, 2.7], [3.75, 9.46, 9.27], [2.9, 6.82, 6.47], [4.37, 0.61, 2.0], [4.14, 4.51, 0.28], [9.32, 7.44, 4.4], [6.32, 3.03, 5.48], [7.81, 7.25, 6.91], [8.25, 2.73, 9.43], [0.48, 6.19, 0.3], [0.11, 2.92, 3.08], [8.18, 0.97, 5.32], [8.79, 9.49, 1.59], [4.55, 1.52, 4.98], [10.05, 7.66, 2.16], [5.25, 8.16, 7.39], [1.64, 5.5, 2.73], [0.26, 2.93, 9.51], [8.44, 0.24, 8.78], [4.4, 2.98, 6.84], [4.65, 5.78, 8.83], [6.8, 10.1, 6.87], [0.57, 10.53, 2.47], [7.51, 5.26, 0.03], [1.9, 1.02, 6.31], [0.97, 7.84, 9.01], [3.66, 3.09, 2.57], [1.7, 9.62, 0.24], [3.99, 0.02, 7.12], [9.57, 9.71, 6.43]], "Si": [[3.1, 1.6, 2.35], [9.38, 2.73, 2.67], [10.69, 7.03, 9.88], [3.56, 5.66, 10.09], [7.04, 0.05, 9.56]]}}, "density": {"method": "The volume that VASP's r²SCAN+rVV10 gave after the learned potential's quench.", "known_error": "It was 4% from the measured density (root mean square) in 45 oxide glasses and dense films.", "g_per_cm3": 4.03}, "thermal_conductivity": {"method": "Calculated by the harmonic theory of Allen and Feldman, in r²SCAN+rVV10 without spin, by our plane-wave PAW DFT code. That relaxed the cell's atoms again at its volume, to 0.003 eV/Å, and found its force constants by perturbation theory, at 500 eV and Γ. They were interpolated to 4×4×4 wavevectors, with the long-ranged forces of the Born charges. A mode's diffusivity sums its couplings to the others by the heat flux, and we gave that sum's delta function a Gaussian's standard deviation of 1.3 meV, which is four spacings of the lower half of the modes. The modes have Bose–Einstein statistics, and the structure is frozen at every temperature. Anharmonicity, the long free paths of sound waves, any electrons' heat and a film's interfaces are left out.", "known_error": "It usually reads low, and it failed its check on films. For about 55 bulk oxide glasses at room temperature, it gave a median 0.8 of the measured value, and 0.65 to 1.1 for eight in ten. About a quarter of those were measured as diffusivities, which we multiplied by our own heat capacities. For 19 oxide and nitride films the median was 0.8 too, but that range was 0.5 to 1.6, and it predicted the changes between one laboratory's films no better than assuming none. In–Zn and In–Ga–Zn oxides read 0.45 to 0.75, and no oxide of Hf or Zr could be checked. Other temperatures are nearly unchecked, and the cold values can be much lower still, as Si₃N₄'s was at 100 K.", "at_300_k_w_per_m_k": 0.804, "along_x_y_and_z_at_300_k_w_per_m_k": [0.849, 0.748, 0.814], "by_temperature_w_per_m_k": {"100 K": 0.389, "150 K": 0.551, "200 K": 0.666, "250 K": 0.746, "300 K": 0.804, "400 K": 0.877, "500 K": 0.919, "600 K": 0.945}}, "dielectric_response": {"method": "Perturbation theory in r²SCAN+rVV10 by our DFT code, on a shifted 2×2×2 mesh, with the ions' part from the harmonic modes at Γ. One soft mode can dominate that part in a cell.", "known_error": "These weren't themselves checked against measurements. In 356 oxide cells both constants were a median 2% above those of a method in VASP, whose static constant erred by about 25% against measured oxides. That one was 1.6 to 1.8 times too high for five of nine films with much La or Zr, and only 0.4 to 0.6 of the four highest measured constants, those of Nb₂O₅, SrTa₂O₆, LaLuO₃ and a bismuth borate.", "electronic_dielectric_constant": 3.09, "static_dielectric_constant": 11.5, "mean_born_charges_e": {"Al": 2.76, "B": 2.15, "La": 3.99, "O": -1.93, "Si": 3.13}}, "run_times": ["r²SCAN+rVV10 relaxation, perturbation theory with a field and Allen–Feldman sums in our DFT code (100 atoms): 442 s on 16 vCPUs (AMD EPYC)."]}